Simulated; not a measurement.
{"formula": "Ir3Pt", "space_group": "P4/mmm", "property": "electric field gradients and quadrupole couplings", "method": {"name": "r²SCAN", "program": "dft", "known_error": "These runs use's own PAW data, which differ from the ground state's."}, "notes": ["The gradients are for atoms at rest. Vzz is the tensor's principal value of largest size. A coupling is the size of eQVzz/h, for the isotope's tabulated quadrupole moment Q (Stone, IAEA, INDC(NDS)-0833, 2021). A site's number counts its element's sites in the structure's order.", "Spin–orbit coupling is left out, which can move the gradients at and beside Ir and Pt. In our tests it moved some heavy elements' by next to nothing, and Bi's in Bi₂Se₃ by over half.", "We haven't compared a gradient at Pt with measurement, so the known error doesn't cover it."], "caution": "Some of these results are doubtful; see the notes after them.", "structure": {"cell": {"a": 2.73, "c": 7.77}, "sites": [["Ir", "1a", 0, 0, 0], ["Ir", "2h", 0.5, 0.5, 0.2412], ["Pt", "1b", 0, 0, 0.5]], "relaxed_in": "r²SCAN", "starting_structure": "a calculated one from the Alexandria database"}, "values": {"sites": {"Ir1": {"Vzz_1e21_V_per_m2": -4.91, "asymmetry": 0.0, "Vzz_axis": "along c", "isotope": "191Ir", "quadrupole_coupling_size_MHz": 97.0, "highest_NQR_line_MHz": 48.5}, "Ir2": {"Vzz_1e21_V_per_m2": 1.77, "asymmetry": 0.0, "Vzz_axis": "along c", "isotope": "191Ir", "quadrupole_coupling_size_MHz": 34.9, "highest_NQR_line_MHz": 17.4}, "Pt": {"Vzz_1e21_V_per_m2": 0.35, "asymmetry": 0.0}}}, "ground_state": {"method": "r²SCAN", "program": "dft", "energy_above_hull_meV_per_atom": 40, "magnetic_order": "none"}, "notes_on_the_results": {"notes": ["At Ir2, a coarser mesh of k-points changes the gradient by 9%.", "By Löwdin's projections in the DFT code, Ir1's d orbitals hold 7.81 electrons, and dxy + dx²−y² − (dxz + dyz)/2 − dz² is −0.01, with z along the axis of Vzz; Ir2's d orbitals hold 7.90 electrons, and dxy + dx²−y² − (dxz + dyz)/2 − dz² is −0.01, with z along the axis of Vzz. These counts move charge from anions to cations, so they compare only between sites with like neighbours, and to about 0.03 electron. A positive imbalance makes Vzz more positive, but uneven p orbitals, which aren't counted, often outweigh it.", "The gradient at Pt is what is left of large parts that cancel.", "The gradient at Ir1 and Ir2 is less sure than the known error says.", "At Pt, a coarser mesh of k-points may change the gradient by up to a quarter, or by 0.04 × 10²¹ V/m² where it is small."]}, "run_times": {"this_property": ["r²SCAN single point with electric field gradients (4 atoms, 16,820 k-points): 2.4 min on 4 vCPUs (Intel Xeon).", "r²SCAN single point with electric field gradients on a coarser k-mesh as a check (4 atoms, 6,776 k-points): 36 s on 4 vCPUs (Intel Xeon).", "r²SCAN single point (4 atoms, 3,468 k-points): 18 s on 4 vCPUs (AMD EPYC).", "Together these used 13 vCPU-minutes."]}}